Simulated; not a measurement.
{"formula": "MgBe2As2", "space_group": "P-3m1", "property": "Bader charges", "method": {"name": "r²SCAN, with Bader's analysis of the density", "program": "our DFT code", "known_error": "In our tests on over 100 crystals, our DFT code's and VASP's mean charges of an element differed by 0.01 e in the median, and by about 0.3 e at most, in perchlorates, where our DFT code's match a calculation with all the electrons."}, "notes": ["A Bader charge is not an oxidation state: in a salt it's usually smaller, and in an alloy it also counts how the atoms share the space.", "Our own script averages the atoms' charges, and gives any maximum of the density on a bond between two like atoms of a non-metal or metalloid to those atoms."], "values": {"mean_charges_e": {"Mg": 1.67, "Be": 1.59, "As": -2.42}, "mean_basin_volumes_Å3": {"Mg": 6.1, "Be": 2.6, "As": 34.1}}, "structure": {"cell": {"a": 3.779, "c": 6.416}, "sites": [["Mg", "1a", 0, 0, 0], ["Be", "2d", "1/3", "2/3", 0.375], ["As", "2d", "1/3", "2/3", 0.7362]], "relaxed_in": "r²SCAN", "starting_structure": "a calculated one from the Materials Project"}, "ground_state": {"method": "r²SCAN", "program": "our DFT code", "energy_above_hull_meV_per_atom": 0, "magnetic_order": "none"}, "notes_on_the_results": {"notes": ["The remaining notes are on the crystal's structure and ground state.", "At its size, the gap in r²SCAN is typically 20 to 40% too narrow, by our tests, and can be under half the real one."]}, "run_times": {"this_property": ["Our DFT code, r²SCAN single point with Bader charges (5 atoms, 576 k-points): 7 s on 4 vCPUs (AMD EPYC)."]}}